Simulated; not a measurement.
{"formula": "C32H26N2O12", "space_group": "P-1", "property": "band gap", "method": {"name": "HSE06, without phonons or spin–orbit coupling, but for the values that name the coupling", "program": "dft", "known_error": ""}, "notes": ["Coordinates of k are in the reciprocal axes of the conventional cell."], "values": {"band_gap_eV": 1.64, "gap_type": "direct", "valence_top_at": "zone-boundary point k = (0, 0, 0.5)", "conduction_bottom_at": "zone-boundary point k = (0, 0, 0.5)", "least_direct_gap_eV": 1.64, "band_gap_with_spin_orbit_eV": 1.64}, "structure": {"cell": {"a": 6.823, "b": 9.831, "c": 10.048, "alpha": 83.33, "beta": 81.92, "gamma": 77.41}, "sites": [["C", "2i", 0.0282, 0.194, 0.2334], ["C", "2i", 0.0319, 0.0184, 0.4315], ["C", "2i", 0.0441, 0.8463, 0.6267], ["C", "2i", 0.0499, 0.3382, 0.782], ["C", "2i", 0.1044, 0.2048, 0.845], ["C", "2i", 0.1235, 0.3698, 0.6484], ["C", "2i", 0.1687, 0.9186, 0.3561], ["C", "2i", 0.1792, 0.75, 0.5508], ["C", "2i", 0.2337, 0.9569, 0.2144], ["C", "2i", 0.2328, 0.0977, 0.7744], ["C", "2i", 0.2403, 0.7858, 0.4151], ["C", "2i", 0.2505, 0.2638, 0.5771], ["C", "2i", 0.3028, 0.1291, 0.6389], ["C", "2i", 0.3305, 0.2897, 0.4338], ["C", "2i", 0.4245, 0.4356, 0.9071], ["C", "2i", 0.4834, 0.3612, 0.04], ["H", "2i", 0.0506, 0.5809, 0.1621], ["H", "2i", 0.0475, 0.1822, 0.9496], ["H", "2i", 0.0794, 0.4736, 0.5991], ["H", "2i", 0.2363, 0.6466, 0.5975], ["H", "2i", 0.2842, 0.9519, 0.9347], ["H", "2i", 0.2647, 0.4877, 0.9171], ["H", "2i", 0.3435, 0.71, 0.3553], ["H", "2i", 0.3955, 0.8982, 0.7827], ["H", "2i", 0.3757, 0.4314, 0.2937], ["H", "2i", 0.4005, 0.0476, 0.5825], ["H", "2i", 0.3877, 0.2865, 0.0783], ["H", "2i", 0.3573, 0.6925, 0.9713], ["H", "2i", 0.4528, 0.3619, 0.8304], ["O", "2i", 0.0145, 0.6918, 0.8256], ["O", "2i", 0.1644, 0.0924, 0.1637], ["O", "2i", 0.3221, 0.4236, 0.3922], ["O", "2i", 0.3443, 0.8804, 0.1375], ["O", "2i", 0.3985, 0.1958, 0.3593], ["O", "2i", 0.4547, 0.4613, 0.1378], ["N", "2i", 0.2805, 0.963, 0.8334]], "relaxed_in": "r²SCAN+rVV10", "starting_structure": "a measured one from the Crystallography Open Database"}, "ground_state": {"method": "r²SCAN+rVV10", "program": "dft", "energy_above_hull_meV_per_atom": 208, "band_gap_eV": 1.05, "magnetic_order": "none"}, "notes_on_the_results": {"notes": ["Spin–orbit coupling doesn't change the gap in r²SCAN on this structure, and so is taken not to change HSE06's.", "The remaining notes are on the crystal's structure and ground state.", "Its volume ends 5% smaller than in the measured structure from which it began. The calculation leaves out thermal and zero-point expansion."]}, "run_times": {"this_property": ["HSE06 single point with band energies (72 atoms, 18 k-points, bands at 6 k-points): 54 s on 32 vCPUs (Intel Xeon).", "r²SCAN single point, 2 runs (72 atoms): 13 s (18 k-points) and 42 s (72 k-points) on 16 vCPUs (Intel Xeon).", "r²SCAN single point with band energies, 2 runs (72 atoms, 18 k-points): 16 s (bands at 14 k-points) and 50 s (bands at 80 k-points) on 16 vCPUs (Intel Xeon).", "r²SCAN+SOC single point with band energies (72 atoms, 18 k-points, with a search for the band edges over many further k-points): 33 s on 16 vCPUs (Intel Xeon).", "Together these used 70 vCPU-minutes.", "Of these, the runs added for a study of the band edges with spin–orbit coupling (methods run: r²SCAN, r²SCAN+SOC) used 41 vCPU-minutes.", "A calculation may also rest on runs that weren't added for it."]}}